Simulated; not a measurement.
{"formula": "SrZrN2", "space_group": "R-3m", "property": "dielectric response", "method": {"name": "r²SCAN perturbation theory, at 0 K", "program": "dft", "known_error": "In our tests against measurements, in r²SCAN, electronic permittivities over 5, in transition metals' compounds, were typically 16% too high (12 crystals), and static ones over 40 were from 6 to 130% too high, the largest worst (8, mostly measured at room temperature)."}, "notes": ["In our tests on crystals that have gaps under 1.5 eV and no Pb or Bi, the electronic permittivity was up to 40% off.", "The indices and the reflectance, at normal incidence, hold well below the gap and above the vibrations, and the polarisability is by Clausius and Mossotti's relation. A single permittivity is a mean over directions, and the single index and the reflectance follow from the mean electronic permittivity. The principal indices are listed lowest first, and the birefringence is their spread.", "Tensors have x along a and y in the plane of a and b, and a Born tensor is that of the atom at its site's listed position, with a row for each direction of the field.", "The listed frequencies are harmonic, at Γ and transverse, with each degenerate set given once. Stability away from Γ wasn't calculated."], "caution": "Some of these results are doubtful; see the notes after them.", "values": {"static_permittivity": 178, "electronic_permittivity": 9.07, "ionic_permittivity": 169, "refractive_index": 3.01, "principal_refractive_indices": [2.87, 3.08, 3.08], "birefringence": 0.21, "reflectance_below_the_gap": 0.251, "electronic_polarisability_Å3_per_formula_unit": 10.1, "static_permittivity_tensor": [[246, 0, 0], [0, 246, 0], [0, 0, 42.2]], "electronic_permittivity_tensor": [[9.48, 0, 0], [0, 9.48, 0], [0, 0, 8.24]], "born_charges_e": [{"site": "Sr", "mean": 2.99, "tensor": [[2.47, 0, 0], [0, 2.47, 0], [0, 0, 4.05]]}, {"site": "Zr", "mean": 5.48, "tensor": [[6.51, 0, 0], [0, 6.51, 0], [0, 0, 3.42]]}, {"site": "N", "mean": -4.24, "tensor": [[-4.49, 0, 0], [0, -4.49, 0], [0, 0, -3.74]]}], "infrared_active_frequencies_cm-1": [83, 164, 201, 364], "permittivity_that_each_adds": [116, 42.0, 9.26, 2.08], "other_optical_frequencies_cm-1": [415, 598], "highest_polar_longitudinal_frequency_cm-1": 570}, "structure": {"cell": {"a": 3.373, "c": 17.751}, "sites": [["Sr", "3a", 0, 0, 0], ["Zr", "3b", 0, 0, 0.5], ["N", "6c", 0, 0, 0.2335]], "relaxed_in": "r²SCAN", "starting_structure": "a calculated one from the Materials Project"}, "ground_state": {"method": "r²SCAN", "program": "dft", "energy_above_hull_meV_per_atom": 0, "magnetic_order": "none"}, "notes_on_the_results": {"notes": ["The least direct gap is only 1.13 eV in r²SCAN, whose gaps are usually too narrow, so the electronic permittivity and the figures that follow from it may be too large. In our tests r²SCAN's ε∞ was 7% above measurement in GaAs, but 29% in Cu₂O, whose band edge has d states.", "Of the 169 that the ions add to the mean permittivity, 116 comes from the vibration at 83 cm⁻¹ (kinetic energy 54% Zr, 23% Sr and 23% N) and 42.0 from that at 164 cm⁻¹ (64% N and 35% Sr). The polar vibrations' mean frequency, weighted by what each adds and taken over inverse squares, is 95 cm⁻¹.", "The lowest optical vibration's kinetic energy is 54% Zr, 23% Sr and 23% N, and the highest one's 100% N.", "The structure's symmetry forbids piezoelectricity.", "The remaining notes are on the crystal's structure and ground state.", "At its size, the gap in r²SCAN is typically 20 to 40% too narrow, by our tests, and can be under half the real one."]}, "run_times": {"this_property": ["r²SCAN DFPT Γ-point phonons, permittivity and Born charges with their ground state (4 atoms, 400 k-points, 1,350-point k-mesh for the density and further k-points of its own for the field's response): 42 s on 4 vCPUs (AMD EPYC).", "r²SCAN DFPT Γ-point phonons with their ground state (4 atoms, 1,728 k-points): 13 s on 16 vCPUs (AMD EPYC).", "Together these used 6.3 vCPU-minutes."]}}